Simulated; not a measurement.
{"formula": "Ca2LaSnN", "space_group": "P4/mmm", "property": "optical response and colour of a metal", "method": {"name": "r²SCAN", "program": "dft", "known_error": "In our tests on 21 metals, its reflectance near 633 nm missed the measured one by 4 percentage points in the median, but by 19 to 28 in copper, TiN and AuAl₂, and in an earlier test by 38 in VN."}, "notes": ["The spectrum is that of independent particles, without local fields or spin–orbit coupling. The free electrons' damping isn't calculated, but taken as 0.1 eV. The transitions between bands are smeared by 0.1 eV, and their lifetimes, which would smooth peaks and dips, are left out.", "A reflectance is a flat surface's at normal incidence, and the colour is that of its mirror reflection in daylight. They and ε are means over polarisations. The film is free-standing and has that mean ε, and the sunlight is AM1.5G. The sphere is far smaller than the wavelength, and a value for a range is a mean over photon energy.", "r²SCAN misplaces the f levels of La, so the transitions from or to them are unreliable."], "caution": "Some of these results are doubtful; see the notes after them.", "structure": {"cell": {"a": 4.922, "c": 5.059}, "sites": [["Ca", "2e", 0, 0.5, 0.5], ["La", "1a", 0, 0, 0], ["Sn", "1c", 0.5, 0.5, 0], ["N", "1b", 0, 0, 0.5]], "relaxed_in": "r²SCAN", "starting_structure": "a calculated one from the Open Quantum Materials Database"}, "values": {"unscreened_plasma_energy_of_free_electrons_eV": null, "polarisation_of_plasmon_and_onset": "none, as they are those of the mean ε", "lowest_plasmon_eV": null, "interband_onset_eV": null, "reflectance_percent": {"450 nm": 39, "550 nm": 36, "633 nm": 35, "650 nm": 35}, "permittivity_at_633_nm": {"ε1": 9.9, "ε2": 8.5}, "interband_ε2": {"0.5 eV": 12, "0.75 eV": 10, "1 eV": 8.9, "1.25 eV": 8.2, "1.5 eV": 7.8, "2 eV": 8.6, "3 eV": 12, "5 eV": 6.8}, "colour_CIELAB": {"L*": 67, "a*": 1, "b*": -3, "C*": 3}, "sunlight_absorbed_by_an_opaque_piece_percent": 63, "daylight_through_a_10_nm_film_percent": 40, "width_of_hyperbolic_range_eV": 0.0, "absorption_of_a_small_sphere_in_water_um2_per_um3": {"400 to 700 nm": 11, "700 to 1350 nm": 4.7}, "mean_interband_ε2_from_800_to_2500_nm": 9.2}, "ground_state": {"method": "r²SCAN", "program": "dft", "energy_above_hull_meV_per_atom": 0, "magnetic_order": "none"}, "notes_on_the_results": {"notes": ["In this method it is a semimetal, whose few free carriers depend on how the Fermi level is smeared. Their plasma energy comes out about 0.8 eV (1.0 across c and 0.4 along c), which is too rough to count as a value, and the plasmon gets none either.", "Up to 8 eV, the mean ε₂ of the transitions between bands has local peaks of 15 at 3.4 eV and 4.0 at 7.0 eV. It is already over 1 at 0.3 eV, the lowest energy that is looked at, so no onset is given.", "The absorption of a small sphere of it in water has no strong, clear peak between 0.5 and 5 eV, but rises to 62 μm² per μm³ by 5 eV. The sphere's plasmon needs ε₁ near −3.5 and a small ε₂.", "From 4.27 eV to 4.96 eV, ε₁ is negative for one polarisation and positive for another, and that is the widest of several such stretches. But to count as hyperbolic it has to be larger in size than ε₂ in both, and no such range is 0.05 eV wide. Within that stretch it comes nearest at 4.48 eV, where ε is −1.4 + 7.6i across c and 2.0 + 7.6i along c.", "The remaining notes are on the crystal's structure and ground state.", "The ground state's bands, in r²SCAN, touch or overlap only slightly, and that functional can close a real gap."]}, "run_times": {"this_property": ["r²SCAN single point with independent-particle optics (5 atoms, 490 k-points, 57 empty bands, k·p interpolation between the k-points): 6.7 min on 4 vCPUs (AMD EPYC)."]}}